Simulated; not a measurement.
{"material": "amorphous Si₃₆Al₃₅Hf₂₉ oxynitride with 20% N", "nominal_atomic_percent": {"Al": 13.16, "Hf": 10.91, "N": 12.48, "O": 49.91, "Si": 13.54}, "how_its_cells_were_made": "The learned potential PET-MAD-S 1.6 cooled 6 melts of about 101 atoms (starting temperature 4000 to 4400 K) at 88 to 98 K/ps, with its pressure corrected to DFT's, to 45% of their starting temperature, and then to 300 K in a few ps. VASP, in r²SCAN+rVV10 without spin, then relaxed each glass's atoms and volume at 0 K. Springs kept the hot anions from pairing. So fast a quench leaves more disorder than a real glass has, and the composition may really crystallise or unmix.", "cell": "Number 2 of 6. One cell's values scatter about the glass's.", "atoms_in_the_cell": {"Al": 14, "Hf": 11, "N": 12, "O": 51, "Si": 13}, "structure": {"method": "A learned potential's quench, last relaxed in r²SCAN+rVV10 by our DFT code.", "cubic_cell_side_angstrom": 10.59, "positions_angstrom": {"Al": [[2.01, 3.74, 4.22], [1.72, 6.14, 5.51], [4.51, 5.09, 5.08], [8.62, 3.04, 2.09], [4.75, 5.39, 2.08], [9.93, 5.4, 10.28], [10.25, 3.89, 6.31], [7.24, 5.35, 3.71], [5.46, 3.61, 8.01], [3.57, 7.3, 7.91], [7.28, 4.76, 6.55], [0.85, 1.58, 6.24], [3.66, 0.35, 0.05], [1.06, 7.48, 8.99]], "Hf": [[2.06, 4.47, 8.47], [9.11, 7.08, 6.83], [6.27, 9.01, 8.82], [9.85, 9.03, 3.63], [6.39, 8.55, 2.18], [3.53, 0.01, 7.74], [3.98, 7.1, 0.18], [0.87, 1.3, 2.65], [6.95, 6.17, 9.74], [0.7, 9.19, 6.72], [9.38, 8.96, 0.45]], "N": [[8.84, 6.8, 0.38], [4.64, 7.27, 2.32], [2.13, 0.17, 6.14], [2.96, 5.86, 4.15], [2.72, 1.09, 9.15], [0.33, 9.83, 1.83], [2.23, 8.63, 7.96], [3.59, 8.57, 4.66], [5.06, 7.26, 9.1], [8.99, 8.83, 5.61], [5.83, 3.69, 6.09], [1.64, 3.49, 10.26]], "O": [[6.27, 2.73, 9.24], [0.26, 5.81, 8.83], [8.67, 2.1, 8.71], [7.7, 5.88, 5.27], [7.76, 2.39, 0.75], [6.39, 8.83, 5.04], [2.05, 1.12, 0.98], [1.27, 2.13, 4.55], [10.18, 8.23, 8.18], [5.49, 10.07, 2.93], [0.71, 8.15, 0.03], [9.61, 2.34, 5.79], [2.7, 5.97, 6.97], [9.94, 7.14, 2.97], [7.4, 6.86, 2.76], [6.66, 8.46, 0.22], [6.53, 5.06, 8.11], [0.98, 3.12, 7.27], [4.59, 1.35, 6.59], [2.04, 7.8, 2.4], [1.98, 3.43, 2.49], [9.78, 0.59, 3.87], [5.06, 1.85, 3.96], [5.12, 6.6, 5.78], [3.06, 9.18, 0.53], [10.22, 2.49, 1.88], [3.19, 5.25, 1.2], [7.69, 7.42, 8.26], [8.5, 4.82, 2.45], [4.55, 1.21, 1.32], [0.41, 5.24, 1.1], [4.86, 10.25, 9.42], [8.4, 4.44, 9.92], [5.56, 4.81, 3.52], [0.12, 1.14, 9.91], [4.74, 8.79, 7.09], [8.04, 2.7, 3.7], [5.65, 5.61, 0.58], [8.75, 10.15, 9.57], [0.43, 7.2, 5.98], [8.35, 9.26, 2.19], [3.0, 0.31, 3.39], [3.84, 3.92, 8.35], [3.53, 3.52, 5.16], [1.09, 9.28, 4.49], [7.57, 0.62, 5.17], [9.03, 4.89, 7.0], [0.76, 4.67, 5.15], [10.38, 0.43, 7.41], [2.57, 6.47, 9.48], [7.14, 10.0, 7.35]], "Si": [[8.72, 1.59, 4.62], [4.83, 2.46, 5.45], [1.58, 1.8, 10.15], [1.77, 4.35, 1.14], [5.0, 8.2, 5.58], [3.29, 7.37, 3.37], [7.74, 2.88, 9.82], [8.87, 6.4, 2.04], [2.57, 9.96, 4.68], [7.55, 9.73, 5.84], [1.59, 8.86, 1.25], [9.58, 0.77, 8.84], [4.57, 0.78, 2.85]]}}, "density": {"method": "The volume that VASP's r²SCAN+rVV10 gave after the learned potential's quench.", "known_error": "It was 4% from the measured density (root mean square) in 45 oxide glasses and dense films.", "g_per_cm3": 5.16}, "thermal_conductivity": {"method": "Calculated by the harmonic theory of Allen and Feldman, in r²SCAN+rVV10 without spin, by our plane-wave PAW DFT code. That relaxed the cell's atoms again at its volume, to 0.003 eV/Å, and found its force constants by perturbation theory, at 500 eV and Γ. They were interpolated to 4×4×4 wavevectors, with the long-ranged forces of the Born charges. A mode's diffusivity sums its couplings to the others by the heat flux, and we gave that sum's delta function a Gaussian's standard deviation of 1.4 meV, which is four spacings of the lower half of the modes. The modes have Bose–Einstein statistics, and the structure is frozen at every temperature. Anharmonicity, the long free paths of sound waves, any electrons' heat and a film's interfaces are left out.", "known_error": "It usually reads low, and it failed its check on films. For about 55 bulk oxide glasses at room temperature, it gave a median 0.8 of the measured value, and 0.65 to 1.1 for eight in ten. About a quarter of those were measured as diffusivities, which we multiplied by our own heat capacities. For 19 oxide and nitride films the median was 0.8 too, but that range was 0.5 to 1.6, and it predicted the changes between one laboratory's films no better than assuming none. In–Zn and In–Ga–Zn oxides read 0.45 to 0.75, and no oxide of Hf or Zr could be checked. Other temperatures are nearly unchecked, and the cold values can be much lower still, as Si₃N₄'s was at 100 K.", "at_300_k_w_per_m_k": 0.823, "along_x_y_and_z_at_300_k_w_per_m_k": [0.85, 0.768, 0.851], "by_temperature_w_per_m_k": {"100 K": 0.362, "150 K": 0.526, "200 K": 0.653, "250 K": 0.75, "300 K": 0.823, "400 K": 0.92, "500 K": 0.979, "600 K": 1.02}}, "dielectric_response": {"method": "Perturbation theory in r²SCAN+rVV10 by our DFT code, on a shifted 2×2×2 mesh, with the ions' part from the harmonic modes at Γ. One soft mode can dominate that part in a cell.", "known_error": "These weren't themselves checked against measurements. In 356 oxide cells both constants were a median 2% above those of a method in VASP, whose static constant erred by about 25% against measured oxides. That one was 1.6 to 1.8 times too high for five of nine films with much La or Zr, and only 0.4 to 0.6 of the four highest measured constants, those of Nb₂O₅, SrTa₂O₆, LaLuO₃ and a bismuth borate.", "electronic_dielectric_constant": 3.5, "static_dielectric_constant": 11.8, "mean_born_charges_e": {"Al": 2.86, "Hf": 4.54, "N": -2.48, "O": -2.05, "Si": 3.42}}, "run_times": ["r²SCAN+rVV10 relaxation, perturbation theory with a field and Allen–Feldman sums in our DFT code (101 atoms): 493 s on 16 vCPUs (AMD EPYC)."]}